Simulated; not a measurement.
{"formula": "La20Co8C12Te7", "space_group": "Fm-3m", "property": "relaxed structure and formation energy", "method": {"name": "r²SCAN", "program": "dft", "known_error": "On alloys and other crystals with few anions or none in our tests, it missed measured formation enthalpies by 0.05 eV per atom and volumes by 1.5% on average. Its competing phases and elements may have used any of our builds. Put on one zero, their energies agreed within 0.13 meV per atom in nine of ten, but about one magnetic run in fifty ended in another state."}, "notes": ["A learned potential took the relaxation's first steps, and DFT finished it. No distortion of lower symmetry was looked for, except any that an order of spins or orbitals brings, so the crystal may be unstable against one.", "The values with spin–orbit coupling rest on a further run, with no atom moved and the spins started along c. All the others leave it out.", "The hull is built from a list of measured and predicted phases of these elements, in the same method. Most of those were relaxed by a learned potential and then loosely by DFT, which in a few left the potential's cell as it was.", "In our tests the cohesive energies of 22 transition metals missed by 0.4 eV per atom on average, and a compound carries its elements' errors in proportion.", "A label such as La1 counts that element's sites, in the structure's order.", "Our list of phases has no other structure of this formula, so none was compared.", "In an intermetallic compound, boride, carbide or silicide of a transition metal, the gap in r²SCAN can be too wide as well as too narrow.", "r²SCAN can choose the wrong magnetic order, or give one to a crystal that really has none."], "caution": "Some of these results are doubtful; see the notes after them.", "structure": {"cell": {"a": 16.336}, "sites": [["La", "32f", 0.3634, 0.3634, 0.3634], ["La", "48h", 0, 0.1724, 0.1724], ["Co", "32f", 0.1902, 0.1902, 0.1902], ["C", "48g", 0.1124, 0.25, 0.25], ["Te", "4a", 0, 0, 0], ["Te", "24e", 0.2864, 0, 0]], "relaxed_in": "r²SCAN", "before_relaxation": {"source": "a guess, made by putting other elements into another crystal's structure, and relaxing or resizing it with learned potentials", "space_group": "Fm-3m", "cell": {"a": 16.34}, "sites": [["La", "32f", 0.3606, 0.3606, 0.3606], ["La", "48h", 0, 0.1719, 0.1719], ["Co", "32f", 0.1922, 0.1922, 0.1922], ["C", "48g", 0.1071, 0.25, 0.25], ["Te", "4a", 0, 0, 0], ["Te", "24e", 0.2877, 0, 0]]}}, "values": {"formation_energy_eV_per_atom": -0.799, "energy_above_hull_meV_per_atom": 0, "cohesive_energy_eV_per_atom": 5.56, "band_gap_eV": 0.1, "gap_is_direct": true, "least_direct_gap_eV": 0.1, "density_g_per_cm3": 6.53, "volume_Å3_per_atom": 23.19, "magnetic_order": "antiferromagnetic", "kind_of_order_is_decided_in_this_method": true, "net_moment_μB_per_formula_unit": 0.0, "formation_energy_with_spin_orbit_eV_per_atom": -0.799, "band_gap_with_spin_orbit_eV": 0.08, "dimensions_of_bonding": 3, "is_polar": false, "nearest_neighbours_Å": {"Co–C": 1.88, "La–C": 2.57, "La–Te": 3.38}, "neighbours": {"La1": "3 C at 2.65 Å, 3 Co at 3.09 Å, 3 Te at 3.40 Å and 6 La at 3.88 Å [LaC₃Te₃ octahedron, angles 74 to 96°]", "La2": "2 C at 2.57 Å (91° apart), 2 Co at 3.13 Å, 3 Te (2 at 3.38 and 1 at 3.98 Å) and 9 La (1 at 3.59, 4 at 3.88 and 4 at 3.98 Å)", "Co": "3 C at 1.88 Å, 3 Co at 2.76 Å and 6 La (3 at 3.09 and 3 at 3.13 Å)", "C": "2 Co at 1.88 Å (95° apart) and 4 La (2 at 2.57 and 2 at 2.65 Å)", "Te1": "12 La at 3.98 Å", "Te2": "8 La (4 at 3.38 and 4 at 3.40 Å)"}, "lowest_mixture_of_other_formulas": [{"formula": "La2C2Te", "space_group": "C2/m", "share_of_atoms": 0.638, "formation_energy_eV_per_atom": -1.002, "structure_is_from": "our own calculations"}, {"formula": "LaCo", "space_group": "P6_3/mmc", "share_of_atoms": 0.277, "formation_energy_eV_per_atom": -0.07, "structure_is_from": "our own calculations"}, {"formula": "LaCo3", "space_group": "R-3m", "share_of_atoms": 0.043, "formation_energy_eV_per_atom": -0.036, "structure_is_from": "Alexandria"}, {"formula": "LaTe", "space_group": "Fm-3m", "share_of_atoms": 0.043, "formation_energy_eV_per_atom": -1.836, "structure_is_from": "the Materials Project"}], "energy_above_that_mixture_meV_per_atom": -60}, "notes_on_the_results": {"notes": ["Through its 3 C and 3 Te, La1 shares edges with 9 La and 3 Co, and corners with 12 La (La–C/Te–La 137 to 163°). Through its 2 C and 3 Te, La2 shares edges with 11 La, and corners with 9 La (La–Te–La 120 to 180°) and 4 Co. Through its 3 C, Co shares edges with 3 La, and corners with 6 La and 3 Co (Co–C–Co 95°).", "The formation energy is relative to double hcp La, ferromagnetic fcc Co (lower in r²SCAN than its usual form), graphite and trigonal Te.", "The relaxed crystal is itself among the listed phases, one built by analogy with a form of La₂₀Mn₈C₁₂Te₇.", "The band gap is direct, at X.", "Spin–orbit coupling changes the gap by at most a third, and on average narrows the direct gaps by under a third of the least one, so the bands are taken not to be inverted by it. Its band edges weren't searched for again with spin–orbit coupling, so its gap with that may be too wide."]}, "run_times": {"relaxation_and_ground_state": ["The learned potential PET-OMat, first guess at the structure, which DFT may not use (47 atoms): 11 s on 4 vCPUs (AMD EPYC).", "r²SCAN single point, 2 runs (47 atoms, 2×2×2 k-mesh, spin-polarised): 41 to 50 s each on 4 vCPUs (Intel Xeon).", "r²SCAN single point, 45 runs (light settings): from 24 s to 5.8 min (both of those: 47 atoms, 4×4×4 k-mesh, spin-polarised) on 16 vCPUs, summing to 80 min.", "r²SCAN relaxation, 3 runs (47 atoms): from 27 s (4×4×4 k-mesh, 7 steps) to 84 s (5×5×5 k-mesh, spin-polarised, 4 steps) on 16 vCPUs, summing to 2.3 min.", "r²SCAN single point with band energies, 4 runs (47 atoms, spin-polarised): from 88 s (16 k-points, bands at 5 k-points) to 3.1 min (5×5×5 k-mesh, bands at 22 k-points) on 16 vCPUs, summing to 9.1 min.", "r²SCAN+SOC single point with band energies (47 atoms, 16 k-points, bands at 5 k-points): 5.1 min on 16 vCPUs (Intel Xeon).", "Together these used 26 vCPU-hours."]}}